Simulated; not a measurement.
{"formula": "TaRu3", "space_group": "P-6m2", "property": "dilute substitutional solute", "of": {"solute": "Te"}, "method": {"name": "r²SCAN supercell, relaxed in a fixed cell and corrected for its strain", "program": "dft", "known_error": "In pure non-magnetic metals, plain r²SCAN missed 22 measured heats of solution by 0.13 eV on average and up to 0.5, 32 changes of volume by 0.6 Å³ and up to 3.8, with transition metals' the worst, and 18 bindings with a vacancy by 0.07 eV and up to 0.2, and all three heats at saturation were 0.3 to 0.7 eV too high; no compound was checked."}, "notes": ["One atom of Te took the place of one of Ta or Ru in a supercell of 48 atoms that repeats every 9.5 Å, and the atoms were relaxed in the fixed cell. Each of three unlike sites was calculated.", "No site between the atoms was calculated. Each relaxation kept its starting symmetry, so a lower form with less would have been missed. Zero-point motion and the entropy of vibrations are left out.", "An element's sites are numbered in the order in which the structure lists them.", "The values leave out spin–orbit coupling."], "caution": "The crystal's structure or ground state is in some doubt; see the notes after the results.", "values": {"replaces": "Ta", "heat_of_solution_from_its_element_eV": -0.31, "chemical_potential_of_the_replaced_atom_for_that_heat_from_its_element_eV": -1.07, "heat_of_solution_at_saturation_eV": 0.29, "change_of_volume_Å3_per_solute_atom": 2.4}, "structure": {"cell": {"a": 2.754, "c": 8.909}, "sites": [["Ta", "1a", 0, 0, 0], ["Ru", "1b", 0, 0, 0.5], ["Ru", "2h", "1/3", "2/3", 0.2661]], "relaxed_in": "r²SCAN", "starting_structure": "an ordered model of a disordered alloy, made by putting other elements into a structure from the Materials Project or the Crystallography Open Database and relaxing it with the learned potential PET-OMat"}, "ground_state": {"method": "r²SCAN", "program": "dft", "energy_above_hull_meV_per_atom": 311, "magnetic_order": "none"}, "notes_on_the_results": {"notes": ["Its heat of solution on Ta is −0.31 eV, counted from trigonal Te (space group P3_121), so dissolving it gives off heat. That is for the growth of the host that favours the solute most, with a chemical potential, counted from the element at 0 K, of −1.07 eV for Ta, in equilibrium with elemental Ru. It would be 0.96 eV on Ru2 and 1.21 eV on Ru1, in the growth that favours each. At saturation the heat on Ta is 0.29 eV, with chemical potentials, counted from the elements at 0 K, of −0.60 eV for Te and −1.07 eV for Ta, in equilibrium with elemental Ru and solid RuTe₂ from the Materials Project. The higher that is, the less dissolves. The host lies 311 meV per atom above its competing phases, which set the chemical potentials. Its own atoms' are on average that much higher, and one element's may be several times that, which would shift the heats.", "Relaxing moves the nearest atoms: 6 Ta by 0.01 Å inwards on average; 6 Ru by 0.05 Å outwards on average. By the cell's stress and the host's bulk modulus, each atom of Te would swell the crystal by 2.4 Å³, or 16% of a mean atom's volume. No moment was put on the solute.", "The remaining notes are on the crystal's structure and ground state.", "Another structure of this formula, one from the Materials Project in space group Pm-3m, lies 246 meV per atom below the crystal."]}, "run_times": {"this_property": ["Choice of a supercell: 5 s on 16 vCPUs (AMD EPYC).", "r²SCAN single point, 3 runs (4 atoms, 2,592 k-points): 9 to 12 s each on 4 vCPUs, summing to 32 s.", "r²SCAN single point, 6 runs (48 atoms): from 45 s (25 k-points, spin-polarised) to 2.0 min (6×6×6 k-mesh) on 16 vCPUs (AMD EPYC), summing to 8.0 min.", "r²SCAN relaxation in a fixed cell, 6 runs (48 atoms, 25 k-points): from 27 s to 34 s (both of those: 4 steps) on 16 vCPUs (AMD EPYC), summing to 3.2 min.", "Together these used 3.1 vCPU-hours.", "Its runs, timed or not, include those on the perfect crystal, but not any shared ones behind its elements' energies and its competing phases."]}}